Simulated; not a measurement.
{"subject": "Segregation of F as an interstitial to the coincidence interface of Al-terminated θ-CuAl2(001) with O-terminated α-quartz SiO2(0001)", "series": ["Guests as interstitials at the coincidence interface of Al-terminated θ-CuAl2(001) with O-terminated α-quartz SiO2(0001), in which the guest changes", "F as an interstitial at the interfaces of CuAl2 (θ phase), in which the other material or the faces that meet changes"], "method": "Plane-wave PAW r²SCAN, at a cutoff of 570 eV, with no spin–orbit coupling, zero-point energy or entropy. The periodic cell has 175 sites and one guest for every 1.08 nm² of the interface, 8.5 Å from its images. Its size is fixed, and its second interface, whose atoms are held, is 12.2 Å away across the CuAl2. The learned potential PET-MAD proposed forms at the interface from 66 starts. r²SCAN relaxed 6 of those forms, mostly the likeliest to be lowest. The perfect crystal, in a cell of 96 sites, was searched likewise. Throughout, the perfect crystal included, the guest is an added atom. It may prefer another sort of site, which isn't compared here. A guest beside a vacancy wasn't tried, and a large one may lie lower there. Nor was it tried on the sites of the SiO2 or inside that, where it may lie lower. Relaxations ran to 0.015 eV/Å, looser than the program's default, on 4 k-points with a Gaussian smearing of 0.25 eV. Each energy is a single point on 22 k-points, at a smearing of 0.15 eV, with a search for lower electronic states, extrapolated to no smearing. In those the program solves a few k-points and interpolates to the rest, which isn't its default, and the search's trials take a coarser mesh. The other cells' meshes are about as dense. The other methods are such single points on r²SCAN's lowest structures, scaled to their own volume of CuAl2: PBEsol (510 eV, lengths × 1.0011) and RPBE (510 eV, lengths × 1.0199). Neighbours are an element's atoms up to 1.25 times as far as its nearest. A Bader charge is left out where the program warned that the basins are ill-defined. A segregation energy is a form's energy less that of the guest's lowest form in the perfect crystal, so a negative one means that the interface binds it. Whether the guest would dissolve or precipitate isn't tested.", "known_errors": "In our tests on 6 cases at interfaces, twice the area moved the lowest segregation energy by 0.04 eV on average (8% of the mean size, and at most 0.11 eV), and the change in the work of separation by 0.07 eV on average (8% of the mean size, and at most 0.18 eV). Harder searches on other potentials found a form over 0.05 eV lower, in the bulk or at the interface, in none of 20 random cases, and on the faces in 4 of 20. None of those tests had a compound wire or SiO2. An added guest in a conducting compound has many forms. ", "lab_check": "Too few measurements could be compared to pass or fail our segregation energies at interfaces. Against the only one, a loosely measured enthalpy at Al's interface with Al₂O₃, r²SCAN bound the guest too weakly, by 57% of the measured size.", "clean_interface": {"method": "r²SCAN", "surface_cells_of_wire_and_partner": [3, 5], "angle_between_their_shortest_lattice_vectors_deg": 15.0, "wire_strain_percent": 0, "partner_principal_strains_percent": [3.5, -0.4], "wire_thickness_A": 12.2, "partner_thickness_A": 10.4, "wire_atoms_in_a_full_layer": 18, "wire_atoms_added_at_the_interface": 0, "wires_outer_layers": [{"atoms": 18, "spacing_from_the_partners_first_layer_A": 1.9}], "pairs_across_the_interface": {"Al-O": {"shortest_A": 1.76, "within_2.24_A": {"pairs_per_nm2": 16.7, "mean_A": 1.89}}, "Al-Si": {"shortest_A": 2.87}, "Cu-O": {"shortest_A": 3.07}, "Cu-Si": {"shortest_A": 4.09}}, "work_of_separation_J_m2": 5.77, "work_of_adhesion_against_a_perfect_face_J_m2": 5.77, "work_of_parting_one_layer_within_the_wire_J_m2": 2.42, "bonds_that_the_partners_bare_face_formed_A": {"O-O": [1.45, 1.6, 1.61, 1.61]}, "partner": "Every layer of it has distorted, by 0.38 to 1.07 Å.", "found_by": "learned potentials' searches over translations and the number of the wire's formula units, with the lowest forms relaxed in r²SCAN. The orientation and termination were chosen, and the interface was kept sharp."}, "in_the_perfect_crystal": [{"form": "interstitial", "r²SCAN": {"nearest_site_of_the_clean_cell_A": 1.35, "guest_to_neighbours_A": {"Al": [1.77, 1.77]}, "guest_Voronoi_volume_A3": 12.7, "largest_move_of_the_host_A": 0.42, "guest_Bader_charge_e": -1.06}}, {"form": "interstitial", "r²SCAN": {"nearest_site_of_the_clean_cell_A": 1.43, "guest_to_neighbours_A": {"Al": [1.81, 1.81], "Cu": [2.35, 2.35]}, "guest_Voronoi_volume_A3": 11.2, "largest_move_of_the_host_A": 0.38, "guest_Bader_charge_e": -1.05, "above_the_lowest_eV": 1.2}}], "at_the_interface": [{"form": "interstitial, 0.2 Å from the plane, towards the SiO2", "such_places_per_nm2": 0.93, "r²SCAN": {"nearest_site_of_the_clean_cell_A": 1.6, "guest_to_neighbours_A": {"Al": [1.81, 1.82]}, "guest_Voronoi_volume_A3": 16.8, "largest_move_of_the_host_A": 0.55, "segregation_energy_eV": -1.84}}, {"form": "interstitial, on the plane", "such_places_per_nm2": 0.93, "r²SCAN": {"nearest_site_of_the_clean_cell_A": 1.31, "guest_to_neighbours_A": {"Al": [1.72, 1.86]}, "guest_Voronoi_volume_A3": 14.9, "largest_move_of_the_host_A": 0.68, "guest_Bader_charge_e": -0.96, "segregation_energy_eV": -1.75}}, {"form": "interstitial, on the plane", "such_places_per_nm2": 0.93, "r²SCAN": {"nearest_site_of_the_clean_cell_A": 1.56, "guest_to_neighbours_A": {"Al": [1.79, 1.88]}, "guest_Voronoi_volume_A3": 13.8, "largest_move_of_the_host_A": 0.6, "segregation_energy_eV": -1.75}}, {"form": "interstitial, on the plane", "such_places_per_nm2": 0.93, "r²SCAN": {"nearest_site_of_the_clean_cell_A": 1.67, "guest_to_neighbours_A": {"Al": [1.81, 1.85]}, "guest_Voronoi_volume_A3": 15.5, "largest_move_of_the_host_A": 0.6, "segregation_energy_eV": -1.66}}, {"form": "interstitial, on the plane", "such_places_per_nm2": 0.93, "r²SCAN": {"nearest_site_of_the_clean_cell_A": 1.83, "guest_to_neighbours_A": {"Al": [1.81, 1.86], "O": [2.42, 2.49, 2.53, 2.72, 2.86, 2.87]}, "guest_Voronoi_volume_A3": 12.6, "largest_move_of_the_host_A": 0.6, "guest_Bader_charge_e": -0.98, "segregation_energy_eV": -1.4}}, {"form": "interstitial, on the plane", "such_places_per_nm2": 0.93, "r²SCAN": {"nearest_site_of_the_clean_cell_A": 1.63, "guest_to_neighbours_A": {"Al": [1.82, 1.87]}, "guest_Voronoi_volume_A3": 13.8, "largest_move_of_the_host_A": 0.5, "segregation_energy_eV": -1.23}}], "lowest_form": {"segregation_energy_eV": {"r²SCAN": -1.84, "PBEsol": -1.78, "RPBE": -1.8}, "agreement": "The methods agree on the sign. In r²SCAN, PBEsol and RPBE the interface binds the guest. They span 0.06 eV, or 3% of the largest."}, "cohesion": {"method": "The cell is parted between its two materials by 13 Å of vacuum, with a dipole correction, and relaxed. The change in the work of separation is the guest's energy on the faces less that in its lowest form at the interface (Rice and Wang's measure), so a positive one strengthens it and a negative one embrittles it. This is ideal brittle parting, with no plasticity, and it matters only as far as the guest gathers there. r²SCAN relaxed 6 of the potential's forms on the faces. The two materials stay joined at the cell's second interface.", "lab_check": "This sort missed its lab check, of the sign of a guest's effect on adhesion. With the guest in the lowest form that counted on either face, r²SCAN (in some cases r²SCAN+rVV10) had the right sign in 12 of 13 cases where it lowers a measured adhesion, and in 6 of 11 where it raises one (3 of 11 before we found values on oxides' faces unsound, and stopped counting them). With the guest kept on the wire's face those were 9 of 13 and 9 of 11. Most of the measurements are loose, and a bare face can be far more reactive than a real one.", "doubts": ["The bare oxygen-rich face is far more reactive than a real one, and the lowest way of pairing its oxygens wasn't searched for.", "Some of these results are doubtful; see the notes after them."], "with_the_guest_on_the_face_of_the_wire": {"form": "added, 1.1 Å beyond the outermost plane of the face of CuAl2", "r²SCAN": {"guest_to_neighbours_A": {"Al": [1.85, 1.85]}, "largest_move_of_the_host_A": 0.22, "guest_Bader_charge_e": -1.0, "change_in_work_function_eV": -0.12, "segregation_energy_eV": -1.45}, "change_in_work_of_separation_eV_per_guest": {"r²SCAN": 0.39, "PBEsol": 0.33, "RPBE": 0.28}, "at_this_coverage": {"r²SCAN": {"J_m2": 0.06, "percent_of_the_clean_work": 1.0}}, "agreement": "The methods agree on the sign. In r²SCAN, PBEsol and RPBE it raises the work of this parting, which may not be the easiest. They span 0.11 eV, or 28% of the largest.", "on_another_form": "In RPBE the change is that of another of r²SCAN's forms there, which lies lower in that method."}, "with_the_guest_on_the_face_of_the_other_material": "No value is given. That parting may be the easier one.", "notes_on_the_results": {"doubts": ["In r²SCAN, PBEsol and RPBE, on the faces, the cell without the guest is magnetic, and the guest can change its moments.", "The clean CuAl2 parts more easily within itself, so this isn't where the joint would break, and its own atoms may also gain by staying on the other face.", "So its faces are metastable, and the value of a guest that disturbs them is unsure by up to about 2.6 eV."]}}, "structure": {"about": "The lowest form at the interface, relaxed in r²SCAN, in Å, from the guest outwards. The interface is normal to z.", "cell": [[6.001, 6.001, 0.0], [-12.001, 6.001, 0.0], [0.117, 0.661, 22.618]], "atoms": "F 0.00 0.00 0.00; Al -0.50 1.26 -1.20; Al 0.18 -1.70 -0.63; O 1.76 -1.82 0.25; O -0.69 2.73 0.03; O -1.75 1.39 1.96; O -0.88 -2.86 0.31; O 2.27 0.05 2.03; O -2.45 -1.14 1.68; Cu -2.35 0.05 -2.21; Si -2.05 0.02 2.74; Si 2.80 -1.37 1.45; Si -1.85 2.78 1.18; O -0.71 -0.49 3.49; Al -0.39 -1.11 -3.45; Si -2.31 -2.62 1.09; Al 2.69 1.99 -1.54; Cu 0.77 2.76 -2.63; Al 2.69 -2.68 -1.16; Cu 0.70 -3.12 -2.49; Al -3.75 1.41 -0.67; Al 1.59 0.72 -3.74; Al -0.72 3.99 -1.37; O -3.16 2.97 0.21; Si 2.85 1.11 3.12; Cu 3.77 -0.07 -2.27; Al -1.38 1.98 -3.69; O -3.43 -2.77 -0.11; O 4.24 -1.44 0.80; O 2.78 -2.44 2.66; Al -4.16 -1.37 -1.27; O -4.45 0.86 0.88; O 1.71 1.74 4.08; O 3.55 2.30 2.26; O 0.52 -2.85 3.86; Si -0.21 -1.59 4.56; O -1.78 4.04 2.17; O -3.22 0.31 3.81; Al 2.68 -2.10 -3.71; Si 1.84 -3.56 3.31; O 1.38 -4.58 2.13; Cu -2.33 -0.09 -4.72; Al -3.23 -2.15 -3.69; Al 5.19 -1.30 -0.68; O 0.05 3.77 3.98; Al -4.31 0.97 -3.47; O 3.95 0.32 3.99; O 0.81 -0.81 5.55; Al 5.43 1.58 -0.97; Cu 0.69 2.88 -4.93; Si 0.92 2.84 4.96; Cu 0.67 -3.07 -4.86; Al -3.72 4.35 -0.92; O -1.48 -2.27 5.28; Si -0.99 4.81 3.35; O 5.98 0.30 0.20; Al -0.25 0.77 -5.94; Cu 3.70 -0.07 -4.76; Al 3.40 -4.99 -0.51; Si -5.91 1.06 1.49; Al 4.68 1.97 -3.66; Al -3.37 3.84 -3.64; Si -3.88 1.45 4.76; Al -6.15 0.56 -1.46; O -0.13 2.13 5.99; Al 1.64 -1.06 -6.08; Al 1.76 -5.13 -3.52; O -4.38 2.73 3.91; Cu -5.39 2.97 -2.09; Al -1.34 -2.10 -6.01; O -2.75 2.00 5.78; O -6.19 0.03 2.70; O 2.64 -4.36 4.44; Si 4.52 -0.82 5.00; O 3.31 -1.61 5.75; Al 5.76 -0.99 -3.53; Al 2.74 1.97 -6.03; Si 2.02 -1.08 6.59; O -6.97 0.82 0.26; O -6.22 2.53 2.08; Al -3.32 1.91 -5.91; Al 4.56 -4.11 -3.50; O 5.36 -1.96 4.23; O -2.06 5.34 4.44; Al -1.39 3.81 -6.01; Si 7.14 0.07 1.34; Si -2.58 -2.15 6.44; Si -1.54 2.43 6.73; Al -6.14 -0.99 -3.86; O -4.05 -2.22 5.77; O 6.96 -1.16 2.34; Al -4.36 -1.03 -6.03; Cu -2.34 -0.12 -7.16; O -5.07 0.69 5.55; O -2.25 -0.74 7.17; Si 6.43 -2.46 3.15; Cu -5.40 2.90 -4.64; O 2.55 0.25 7.29; Al 4.57 -2.17 -5.87; Al 2.71 -4.09 -6.02; Cu 0.72 2.92 -7.29; Cu 0.68 -3.07 -7.26; O 1.43 -2.13 7.64; Cu 3.64 -0.07 -7.22; O 5.50 -0.02 5.99; Al 5.72 0.88 -6.00; Si 3.30 -5.50 5.37; O -1.66 3.96 7.21; O 8.43 -0.29 0.39; Al -1.19 1.76 -8.18; O -1.60 1.59 8.16; Cu -8.21 -0.40 -2.43; Al 1.60 0.91 -8.40; O 3.55 2.65 7.49; Al -0.42 -1.14 -8.64; Al -6.34 0.86 -6.00; Si -2.04 0.02 8.57; Si 2.78 1.48 8.31; O 1.35 1.94 8.80; Al 2.65 -2.02 -8.52; Si -6.02 1.00 6.83; Al -1.40 -3.96 -8.24; Al -3.39 -2.03 -8.42; Cu -5.34 2.87 -7.08; Si 1.07 -3.31 8.69; O -5.33 2.32 7.45; O -0.64 -0.14 9.43; Al -3.23 3.70 -8.12; Al -4.32 0.89 -8.41; Cu -8.34 -0.13 -4.84; Al 7.59 -1.03 -5.96; Si 6.72 0.00 7.05; Si -1.14 4.78 8.52; Al -0.12 1.79 9.68; O -7.54 1.18 6.28; Al 1.53 -5.15 -8.35; Al 5.61 -1.16 -8.17; O -6.04 -0.17 7.95; Cu -2.39 -0.05 -9.75; O -0.22 -2.87 9.64; O -3.28 -0.19 9.51; Al 4.55 -3.96 -8.30; O 8.13 -0.15 6.27; O -0.47 3.72 9.58; Cu 0.66 -3.20 -9.76; O 3.81 1.13 9.50; Al -6.27 -1.06 -8.22; Cu 3.74 0.23 -9.70; O 6.68 1.39 7.86; O 6.48 -1.18 8.10; Cu -0.20 1.01 -10.43; O 2.32 -3.48 9.68; Si -5.38 3.33 8.72; Cu -1.93 -2.67 -10.27; Al -2.35 2.45 -10.27; Al 1.62 -0.63 -10.69; Al -0.22 -1.32 10.75; O -4.06 3.39 9.66; Cu 2.00 2.16 -10.64; O -2.35 5.55 9.28; Cu -8.38 -0.10 -7.35; Cu -5.35 2.89 -9.55; Cu -2.06 4.88 -10.10; O 5.35 -3.11 9.60; Cu 3.94 -0.49 10.92; Al 2.54 -2.48 11.16; Al -0.12 3.43 -11.24; Al -3.63 -0.63 11.19; Al 4.62 2.11 10.76; Cu -4.16 1.31 -11.14; Al -3.44 4.84 10.57; Al -6.07 0.16 -10.50; Cu 2.07 -5.53 -10.69; Al 6.06 -0.76 -10.69; Al 5.16 -2.60 11.31; Cu -7.83 1.21 10.53"}, "run_times": ["relaxations with the learned potential PET-MAD, which propose the guest's sites, 4 runs (96 to 175 atoms): 138 to 691 s each on 16 vCPUs (AMD EPYC, Intel Xeon).", "r²SCAN relaxation, 16 runs (96 to 176 atoms): 118 to 943 s each on 8 vCPUs (AMD EPYC, Intel Xeon).", "r²SCAN single point, with a search for lower electronic states, in the DFT code, 3 runs (96 to 97 atoms): 535 to 624 s each on 8 vCPUs (AMD EPYC).", "PBEsol stresses of the perfect crystal, for its lattice, in the DFT code (6 atoms): 51 s on 16 vCPUs (AMD EPYC).", "PBEsol single point, with a search for lower electronic states, in the DFT code, 2 runs (96 to 97 atoms): 182 to 199 s each on 8 vCPUs (AMD EPYC).", "RPBE stresses of the perfect crystal, for its lattice, in the DFT code (6 atoms): 49 s on 16 vCPUs (AMD EPYC).", "RPBE single point, with a search for lower electronic states, in the DFT code, 2 runs (96 to 97 atoms): 186 to 209 s each on 8 vCPUs (AMD EPYC).", "r²SCAN single point, with a search for lower electronic states, in the DFT code, 7 runs (175 to 176 atoms): 617 to 1,677 s each on 16 vCPUs (AMD EPYC, Intel Xeon).", "PBEsol single point, with a search for lower electronic states, in the DFT code, 2 runs (175 to 176 atoms): 470 to 553 s each on 16 vCPUs (AMD EPYC, Intel Xeon).", "RPBE single point, with a search for lower electronic states, in the DFT code, 2 runs (175 to 176 atoms): 273 to 434 s each on 16 vCPUs (AMD EPYC, Intel Xeon).", "r²SCAN relaxation, 8 runs (175 to 176 atoms): 632 to 1,979 s each on 16 vCPUs (AMD EPYC, Intel Xeon).", "r²SCAN single point, with a search for lower electronic states, in the DFT code, 4 runs (175 to 176 atoms): 1,190 to 3,783 s each on 32 vCPUs (AMD EPYC, Intel Xeon).", "PBEsol single point, with a search for lower electronic states, in the DFT code, 3 runs (175 to 176 atoms): 63 to 65 s each on one H100.", "RPBE single point, with a search for lower electronic states, in the DFT code, 3 runs (175 to 176 atoms): 63 to 71 s each on one H100."]}